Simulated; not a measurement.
{"formula": "NaGa2VO6", "space_group": "C2/c", "property": "Bader charges", "method": {"name": "r²SCAN, with Bader's analysis of the density", "program": "our DFT code", "known_error": "In our tests on over 100 crystals, our DFT code's and VASP's mean charges of an element differed by 0.01 e in the median, and by about 0.3 e at most, in perchlorates, where our DFT code's match a calculation with all the electrons."}, "notes": ["Sites are numbered by element in the order of the structure's list, and are given only where an element's atoms differ by 0.05 e or more.", "A Bader charge is not an oxidation state: in a salt it's usually smaller, and in an alloy it also counts how the atoms share the space.", "Our own script averages the atoms' charges, and gives any maximum of the density on a bond between two like atoms of a non-metal or metalloid to those atoms.", "The remaining notes are on the crystal's structure and ground state.", "In a chromate or an alkali metal's vanadate, the gap in r²SCAN can be too wide, as four were by 15 to 23% in our tests."], "structure": {"cell": {"a": 9.082, "b": 10.947, "c": 5.848, "beta": 114.77}, "sites": [["Na", "4e", 0, 0.104, 0.25], ["Ga", "8f", 0.1315, 0.4241, 0.1662], ["V", "4e", 0, 0.8143, 0.25], ["O", "8f", 0.096, 0.2653, 0.0231], ["O", "8f", 0.1186, 0.4394, 0.4729], ["O", "8f", 0.1326, 0.0898, 0.699]], "relaxed_in": "r²SCAN", "starting_structure": "a calculated one from the Alexandria database"}, "values": {"mean_charges_e": {"Na": 0.9, "Ga": 2.0, "V": 2.28, "O": -1.2}, "charges_of_unlike_sites_e": {"O1": -1.12, "O2": -1.32, "O3": -1.15}, "mean_basin_volumes_Å3": {"Na": 9.0, "Ga": 8.1, "V": 7.6, "O": 16.4}}, "ground_state": {"method": "r²SCAN", "program": "our DFT code", "energy_above_hull_meV_per_atom": 58, "magnetic_order": "none"}, "run_times": {"this_property": ["Our DFT code, r²SCAN single point with Bader charges (20 atoms, 168 k-points): 24 s on 16 vCPUs (Intel Xeon)."]}}